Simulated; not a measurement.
{"formula": "LaMgPd", "space_group": "P-62m", "property": "Raman spectrum", "method": {"name": "harmonic modes at Γ, from force constants by perturbation theory in r²SCAN", "program": "The DFT code, with our own scripts for the modes and their symmetries", "known_error": "In our tests on 8 metals, half of 23 measured Raman lines were met within 2.1%, but three were 13 to 15% off."}, "notes": ["The lines' areas aren't calculated.", "The k-points can move a metal's low modes far: in our tests a denser mesh raised one by half in one metal, and made a large imaginary one real in another."], "caution": "Some of these results are doubtful; see the notes after them.", "structure": {"cell": {"a": 7.764, "c": 4.145}, "sites": [["La", "3f", 0.4181, 0, 0], ["Mg", "3g", 0.7673, 0, 0.5], ["Pd", "1a", 0, 0, 0], ["Pd", "2d", "1/3", "2/3", 0.5]], "relaxed_in": "r²SCAN", "starting_structure": "a calculated one from the Materials Project"}, "values": {"lines_allowed_by_symmetry": 10, "strongest_line_cm-1": null, "strongest_line_percent_of_area": null, "strongest_line_efficiency_1e-9_per_cm_per_sr": null, "total_efficiency_1e-9_per_cm_per_sr": null, "lines": [{"frequency_cm-1": 68, "symmetry": "E′", "kinetic_energy_and_motion": "Pd 60%, La 36%"}, {"frequency_cm-1": 78, "symmetry": "E′", "kinetic_energy_and_motion": "Pd 55%, La 41%"}, {"frequency_cm-1": 81, "symmetry": "E″", "kinetic_energy_and_motion": "La 100%"}, {"frequency_cm-1": 82, "symmetry": "E′", "kinetic_energy_and_motion": "Pd 79%, La 19%"}, {"frequency_cm-1": 87, "symmetry": "E′", "kinetic_energy_and_motion": "Pd 61%, La 39%"}, {"frequency_cm-1": 89, "symmetry": "A1′", "kinetic_energy_and_motion": "La 97%"}, {"frequency_cm-1": 195, "symmetry": "E′", "kinetic_energy_and_motion": "Mg 83%"}, {"frequency_cm-1": 218, "symmetry": "E′", "kinetic_energy_and_motion": "Mg 97%"}, {"frequency_cm-1": 220, "symmetry": "E″", "kinetic_energy_and_motion": "Mg 100%"}, {"frequency_cm-1": 264, "symmetry": "A1′", "kinetic_energy_and_motion": "Mg 97%"}], "optical_modes_by_where_symmetry_allows_them": {"Raman": "2A1′ + 2E″", "infrared": "3A2″", "Raman and infrared": "6E′", "neither Raman nor infrared": "A1″ + 2A2′"}}, "ground_state": {"method": "r²SCAN", "program": "dft", "energy_above_hull_meV_per_atom": 0, "magnetic_order": "none"}, "notes_on_the_results": {"notes": ["In r²SCAN the crystal has no gap, so any laser would be in resonance.", "A separate calculation of its harmonic spectrum, by frozen waves, found no imaginary mode at its own wavevectors.", "The remaining notes are on the crystal's structure and ground state.", "An estimate puts this formula's other structure higher. It rests on a stored DFT result in the DFT code's r²SCAN+rVV10, shifted by a fit to the scale of the DFT code's r²SCAN. Only the shift depends on a structure that a learned potential relaxed."]}, "run_times": {"this_property": ["r²SCAN DFPT Γ-point phonons with their ground state (9 atoms, 588 k-points): 13 min on 16 vCPUs (AMD EPYC)."]}}